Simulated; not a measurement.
{"formula": "RbCoAsF6", "space_group": "P1", "property": "Bader charges", "method": {"name": "r²SCAN+U (U = 2.3 eV on Co), with Bader's analysis of the density", "program": "our DFT code", "known_error": "In our tests on over 100 crystals, our DFT code's and VASP's mean charges of an element differed by 0.01 e in the median, and by about 0.3 e at most, in perchlorates, where our DFT code's match a calculation with all the electrons."}, "notes": ["Sites are numbered by element in the order of the structure's list, and are given only where an element's atoms differ by 0.05 e or more.", "A Bader charge is not an oxidation state: in a salt it's usually smaller, and in an alloy it also counts how the atoms share the space.", "Our own script averages the atoms' charges, and gives any maximum of the density on a bond between two like atoms of a non-metal or metalloid to those atoms.", "The remaining notes are on the crystal's structure and ground state.", "In our tests on five chlorides and bromides, the gap in r²SCAN with a U was up to 1.5 eV too narrow. We have tested no fluoride, whose gap may be several eV too narrow.", "r²SCAN+U can choose the wrong magnetic order, or give one to a crystal that really has none.", "With a U, an order of the d orbitals can distort a crystal far more than it really does."], "caution": "The crystal's structure or ground state is in some doubt; see the notes after the results.", "structure": {"cell": {"a": 5.908, "b": 5.986, "c": 9.157, "alpha": 93.29, "beta": 83.11, "gamma": 97.08}, "sites": [["Rb", "1a", 0, 0, 0], ["Rb", "1a", 0.518, 0.9933, 0.4386], ["Co", "1a", 0.5247, 0.439, 0.1165], ["Co", "1a", 0.9888, 0.5776, 0.6549], ["As", "1a", 0.4399, 0.5325, 0.786], ["As", "1a", 0.9887, 0.5472, 0.3272], ["F", "1a", 0.1324, 0.3885, 0.8064], ["F", "1a", 0.1595, 0.7811, 0.2485], ["F", "1a", 0.1947, 0.3668, 0.1789], ["F", "1a", 0.2131, 0.5188, 0.4477], ["F", "1a", 0.2574, 0.7876, 0.7094], ["F", "1a", 0.375, 0.6774, 0.957], ["F", "1a", 0.5064, 0.3081, 0.9053], ["F", "1a", 0.6675, 0.206, 0.1829], ["F", "1a", 0.709, 0.6927, 0.194], ["F", "1a", 0.7685, 0.6839, 0.8188], ["F", "1a", 0.7916, 0.3319, 0.5779], ["F", "1a", 0.8951, 0.7579, 0.4845]], "relaxed_in": "r²SCAN+U (U = 2.3 eV on Co)", "starting_structure": "a calculated one from the Alexandria database"}, "values": {"mean_charges_e": {"Rb": 0.93, "Co": 1.51, "As": 2.06, "F": -0.75}, "charges_of_unlike_sites_e": {"F1": -0.74, "F2": -0.71, "F3": -0.76, "F4": -0.74, "F5": -0.77, "F6": -0.71, "F7": -0.73, "F8": -0.79, "F9": -0.78, "F10": -0.76, "F11": -0.8, "F12": -0.75}, "mean_basin_volumes_Å3": {"Rb": 27.2, "Co": 10.6, "As": 13.9, "F": 16.0}}, "ground_state": {"method": "r²SCAN+U", "program": "our DFT code", "energy_above_hull_meV_per_atom": 114, "magnetic_order": "ferromagnetic", "kind_of_order_is_decided_in_this_method": false}, "notes_on_the_results": {"notes": ["The basins leave out 7% of the cell, where the density is under 0.001 electrons per bohr³.", "The remaining notes are on the crystal's structure and ground state.", "The crystal's relaxation began in space group P1 with 9 atoms in the primitive cell, and didn't keep that symmetry.", "The magnetic order is undecided, since the lowest states are too close to rank with confidence."]}, "run_times": {"this_property": ["Our DFT code, r²SCAN+U single point with Bader charges (36 atoms, 80 k-points, spin-polarised): 6.2 min on 16 vCPUs (Intel Xeon)."]}}